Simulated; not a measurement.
{"formula": "C13H18ClNO2S", "space_group": "P-1", "property": "Bader charges", "method": {"name": "r²SCAN+rVV10, with Bader's analysis of the density", "program": "our DFT code", "known_error": "In our tests on over 100 crystals, our DFT code's and VASP's mean charges of an element differed by 0.01 e in the median, and by about 0.3 e at most, in perchlorates, where our DFT code's match a calculation with all the electrons."}, "notes": ["Sites are numbered by element in the order of the structure's list, and are given only where an element's atoms differ by 0.05 e or more.", "A Bader charge is not an oxidation state: in a salt it's usually smaller, and in an alloy it also counts how the atoms share the space.", "Our own script averages the atoms' charges, and gives any maximum of the density on a bond between two like atoms of a non-metal or metalloid to those atoms.", "The remaining notes are on the crystal's structure and ground state.", "In a crystal of molecules, the gap in r²SCAN+rVV10 was typically 35 to 45% narrower than by G₀W₀ in our tests."], "values": {"mean_charges_e": {"C": 0.02, "H": 0.06, "O": -1.39, "N": -1.44, "S": 3.2, "Cl": -0.32}, "charges_of_unlike_sites_e": {"C1": 0.01, "C2": 0.0, "C3": -0.02, "C4": -0.02, "C5": 0.02, "C6": 0.01, "C7": -0.03, "C8": -0.03, "C9": -0.03, "C10": 0.02, "C11": -0.22, "C12": 0.38, "C13": 0.11, "H1": 0.01, "H2": 0.06, "H3": 0.0, "H4": 0.03, "H5": 0.05, "H6": 0.0, "H7": 0.02, "H8": 0.02, "H9": 0.03, "H10": 0.04, "H11": 0.1, "H12": 0.04, "H13": 0.1, "H14": 0.02, "H15": 0.07, "H16": 0.02, "H17": 0.06, "H18": 0.49}, "mean_basin_volumes_Å3": {"C": 9.5, "H": 6.3, "O": 17.9, "N": 13.0, "S": 5.6, "Cl": 28.7}}, "structure": {"cell": {"a": 6.572, "b": 9.551, "c": 11.087, "alpha": 78.38, "beta": 81.93, "gamma": 73.28}, "sites": [["C", "2i", -0.0197, 0.2715, 0.3101], ["C", "2i", 0.0229, 0.8058, 0.1583], ["C", "2i", 0.0522, 0.1037, 0.7516], ["C", "2i", 0.085, 0.2982, 0.8483], ["C", "2i", 0.0777, 0.2612, 0.1779], ["C", "2i", 0.1001, 0.3441, 0.3766], ["C", "2i", 0.2166, 0.8207, 0.0732], ["C", "2i", 0.229, 0.1157, 0.6705], ["C", "2i", 0.2602, 0.3146, 0.766], ["C", "2i", 0.3151, 0.1811, 0.1741], ["C", "2i", 0.3316, 0.2229, 0.6774], ["C", "2i", 0.3366, 0.2631, 0.3724], ["C", "2i", 0.4372, 0.2509, 0.2408], ["H", "2i", 0.0154, 0.8397, 0.6376], ["H", "2i", 0.0319, 0.9757, 0.2568], ["H", "2i", -0.005, 0.2042, 0.133], ["H", "2i", 0.0351, 0.3431, 0.473], ["H", "2i", 0.0286, 0.3695, 0.9175], ["H", "2i", 0.0562, 0.3732, 0.124], ["H", "2i", 0.0826, 0.4602, 0.3334], ["H", "2i", 0.1874, 0.6662, 0.6895], ["H", "2i", 0.1892, 0.9305, 0.0149], ["H", "2i", 0.2646, 0.737, 0.0134], ["H", "2i", 0.2843, 0.0434, 0.602], ["H", "2i", 0.3503, 0.8082, 0.1268], ["H", "2i", 0.3409, 0.3975, 0.7704], ["H", "2i", 0.3377, 0.066, 0.2218], ["H", "2i", 0.3561, 0.1477, 0.418], ["H", "2i", 0.3859, 0.1775, 0.0791], ["H", "2i", 0.3952, 0.8109, 0.7574], ["H", "2i", 0.4043, 0.4432, 0.4293], ["O", "2i", 0.3284, 0.9015, 0.4494], ["O", "2i", 0.3534, 0.6559, 0.3943], ["N", "2i", 0.4537, 0.3303, 0.437], ["S", "2i", 0.453, 0.7545, 0.4323], ["Cl", "2i", 0.4444, 0.4335, 0.1547]], "relaxed_in": "r²SCAN+rVV10", "starting_structure": "a measured one from the Crystallography Open Database"}, "ground_state": {"method": "r²SCAN+rVV10", "program": "our DFT code", "energy_above_hull_meV_per_atom": 173, "magnetic_order": "none"}, "notes_on_the_results": {"notes": ["The remaining notes are on the crystal's structure and ground state.", "Its volume ends 8% smaller than in the measured structure from which it began. The calculation leaves out thermal and zero-point expansion."]}, "run_times": {"this_property": ["Our DFT code, r²SCAN+rVV10 single point with Bader charges (72 atoms, 72 k-points): 36 s on 16 vCPUs (AMD EPYC)."]}}